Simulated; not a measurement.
{"formula": "Ca2GaSi3", "space_group": "Fmmm", "property": "relaxed structure and formation energy", "method": {"name": "r²SCAN", "program": "dft", "known_error": "On alloys and other crystals with few anions or none in our tests, it missed measured formation enthalpies by 0.05 eV per atom and volumes by 1.5% on average. Its competing phases and elements may have used any of our builds. Put on one zero, their energies agreed within 0.13 meV per atom in nine of ten, but about one magnetic run in fifty ended in another state."}, "notes": ["The hull is built from a list of measured and predicted phases of these elements, in the same method. Most of those were relaxed by a learned potential and then loosely by DFT, which in a few left the potential's cell as it was.", "The states at the Fermi level are averaged over about 0.1 eV.", "A label such as Ca1 counts that element's sites, in the structure's order.", "The formation energy is relative to fcc Ca, α-Ga and diamond Si."], "structure": {"cell": {"a": 8.125, "b": 8.709, "c": 14.075}, "sites": [["Ca", "8f", 0.25, 0.25, 0.25], ["Ca", "8h", 0, 0.2475, 0], ["Ga", "8i", 0, 0, 0.3335], ["Si", "8i", 0, 0, 0.165], ["Si", "16n", 0.2478, 0, 0.0824]], "relaxed_in": "r²SCAN", "before_relaxation": {"source": "a guess, made by putting other elements into a known structure and scaling its cell", "space_group": "Fmmm", "cell": {"a": 7.865, "b": 9.609, "c": 13.607}, "sites": [["Ca", "8f", 0.25, 0.25, 0.25], ["Ca", "8h", 0, 0.2465, 0], ["Ga", "8i", 0, 0, 0.3336], ["Si", "8i", 0, 0, 0.1642], ["Si", "16n", 0.2464, 0, 0.082]]}}, "values": {"formation_energy_eV_per_atom": -0.435, "energy_above_hull_meV_per_atom": 48, "cohesive_energy_eV_per_atom": 3.94, "band_gap_eV": 0.0, "states_at_fermi_level_per_eV_per_atom": 0.43, "unenhanced_sommerfeld_coefficient_mJ_per_K2_per_mol_of_atoms": 1.02, "density_g_per_cm3": 3.12, "volume_Å3_per_atom": 20.75, "magnetic_order": "none", "dimensions_of_bonding": 3, "is_polar": false, "nearest_neighbours_Å": {"Si–Si": 2.32, "Ga–Si": 2.37, "Ca–Si": 3.17, "Ca–Ga": 3.2}, "neighbours": {"Ca1": "4 Ga at 3.20 Å and 8 Si at 3.21 Å", "Ca2": "10 Si (6 at 3.17 and 4 at 3.22 Å) and 2 Ga at 3.21 Å", "Ga": "3 Si at 2.37 Å and 6 Ca (4 at 3.20 and 2 at 3.21 Å)", "Si1": "2 Si at 2.32 Å, 1 Ga at 2.37 Å and 6 Ca (2 at 3.17 and 4 at 3.21 Å)", "Si2": "2 Si at 2.32 Å, 1 Ga at 2.37 Å and 6 Ca (2 at 3.17, 2 at 3.21 and 2 at 3.22 Å)"}, "lowest_mixture_of_other_formulas": [{"formula": "CaSi2", "space_group": "R-3m", "share_of_atoms": 0.5, "formation_energy_eV_per_atom": -0.431, "structure_is_from": "the Materials Project"}, {"formula": "CaGaSi", "space_group": "P6_3/mmc", "share_of_atoms": 0.5, "formation_energy_eV_per_atom": -0.535, "structure_is_by_analogy": true}], "energy_above_that_mixture_meV_per_atom": 48}, "notes_on_the_results": {"notes": ["DFT reaches this structure both by itself and after a learned potential has taken the relaxation's first steps. No distortion of lower symmetry was looked for, except any that an order of spins or orbitals brings, so the crystal may be unstable against one.", "Another structure of this formula, one from Alexandria in space group Imm2, lies 30 meV per atom below the crystal. That structure has a formation energy of −0.464 eV per atom and 20.6 Å³ per atom, and is listed with 6 atoms in its primitive cell. On its own mesh of k-points, that structure's gap is zero in r²SCAN.", "No lower state came from starting with parallel or opposed spins."]}, "run_times": {"relaxation_and_ground_state": ["The learned potential PET-MAD, first guess at the structure, which DFT may not use (12 atoms): 13 s on 4 vCPUs (AMD EPYC).", "r²SCAN single point, 7 runs (12 atoms): from 15 s (36 k-points, spin-polarised) to 32 s (147 k-points, spin-polarised, light settings) on 4 vCPUs (Intel Xeon), summing to 2.5 min.", "r²SCAN single point, 5 runs: from 5 s (12 atoms, 360 k-points) to 26 s (24 atoms, 72 k-points, spin-polarised, light settings) on 16 vCPUs, summing to 87 s.", "r²SCAN relaxation, 3 runs (12 atoms): from 7 s (75 k-points, 7 steps) to 22 s (189 k-points, 9 steps) on 16 vCPUs, summing to 50 s.", "r²SCAN relaxation (12 atoms, 75 k-points, 2 steps): 20 s on 4 vCPUs (Intel Xeon).", "r²SCAN single point with band energies (12 atoms, 192 k-points, bands at 160 k-points): 18 s on 16 vCPUs (Intel Xeon).", "Together these used 53 vCPU-minutes."]}}